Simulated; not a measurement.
{"formula": "RbAg2BiCl6", "space_group": "R3", "property": "electric field gradients and quadrupole couplings", "method": {"name": "r²SCAN+rVV10", "program": "dft", "known_error": "In our tests on 74 crystals, 83 quadrupole couplings of various elements lay typically 10% from the measured ones, and within 25% four times in five, though small ones can be far off."}, "notes": ["The gradients are for atoms at rest. Vzz is the tensor's principal value of largest size. A coupling is the size of eQVzz/h, for the isotope's tabulated quadrupole moment Q (Stone, IAEA, INDC(NDS)-0833, 2021, and for Bi arXiv:2503.19488). A site's number counts its element's sites in the structure's order. The gradients are calculated with harder PAW data than usual, which can change the gradients at elements other than Bi by about a tenth.", "Spin–orbit coupling is left out, which can move the gradients at and beside Bi. In our tests it moved some heavy elements' by next to nothing, and Bi's in Bi₂Se₃ by over half.", "The remaining notes are on the crystal's structure and ground state.", "r²SCAN+rVV10 puts Cu's and Ag's filled d levels too high, so such a compound's gap is typically 1 to 2 eV too narrow, and can close.", "With spin–orbit coupling a gap in r²SCAN+rVV10 is usually too narrow, so it needn't be nearer the real one than the gap without."], "caution": "Some of these results are doubtful; see the notes after them.", "values": {"sites": {"Rb": {"Vzz_1e21_V_per_m2": 2.65, "asymmetry": 0.0, "isotope": "87Rb", "quadrupole_coupling_size_MHz": 8.57, "highest_NQR_line_MHz": 4.28}, "Ag1": {"Vzz_1e21_V_per_m2": 0.97, "asymmetry": 0.0}, "Ag2": {"Vzz_1e21_V_per_m2": 0.54, "asymmetry": 0.0}, "Bi": {"Vzz_1e21_V_per_m2": -4.12, "asymmetry": 0.0, "Vzz_axis": "along c", "isotope": "209Bi", "quadrupole_coupling_size_MHz": 42.0, "highest_NQR_line_MHz": 7.0}, "Cl1": {"Vzz_1e21_V_per_m2": -7.69, "asymmetry": 0.81, "isotope": "35Cl", "quadrupole_coupling_size_MHz": 15.2, "highest_NQR_line_MHz": 8.38}, "Cl2": {"Vzz_1e21_V_per_m2": 8.15, "asymmetry": 0.92, "isotope": "35Cl", "quadrupole_coupling_size_MHz": 16.1, "highest_NQR_line_MHz": 9.1}}}, "structure": {"cell": {"a": 7.123, "c": 19.002}, "sites": [["Rb", "3a", 0, 0, 0], ["Ag", "3a", 0, 0, 0.2035], ["Ag", "3a", 0, 0, 0.7295], ["Bi", "3a", 0, 0, 0.5316], ["Cl", "9b", 0.0113, 0.3338, 0.7951], ["Cl", "9b", 0.1047, 0.7582, 0.2899]], "relaxed_in": "r²SCAN+rVV10", "starting_structure": "a calculated one from the Alexandria database"}, "ground_state": {"method": "r²SCAN+rVV10", "program": "dft", "energy_above_hull_meV_per_atom": 37, "magnetic_order": "none"}, "notes_on_the_results": {"notes": ["By Löwdin's projections, Bi's p orbital along the axis of Vzz holds 0.61 electrons, and the two across it 0.61 each on average. These counts move charge from anions to cations, so they compare only between sites with like neighbours, and to about 0.03 electron. In our tests an imbalance of under 0.2 electron followed the gradient poorly.", "Where the asymmetry is near 1, Vzz's sign and axis say little."]}, "run_times": {"this_property": ["r²SCAN+rVV10 single point with electric field gradients (10 atoms, 162 k-points, 800 eV cutoff): 1.8 min on 4 vCPUs (Intel Xeon).", "r²SCAN+rVV10 single point (10 atoms, 162 k-points): 56 s on 4 vCPUs (Intel Xeon).", "Together these used 11 vCPU-minutes."]}}